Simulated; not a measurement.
{"formula": "Cd5Te4S", "space_group": "R3m", "property": "quasiparticle band gap", "method": {"name": "G₀W₀ from r²SCAN, without phonons or spin–orbit coupling, but for the values that name the coupling", "program": "dft", "known_error": "In our tests on 16 semiconductors with heavy atoms, none an oxide, G₀W₀ from r²SCAN missed the measured band gap by 0.2 eV on average without spin–orbit coupling, and by 0.13 with it."}, "notes": ["For the gap with spin–orbit coupling, each band edge is moved as the coupling moves it in r²SCAN.", "The DFT code gives the quasiparticle levels, and our own scripts extrapolate them in plane waves and k-points and interpolate them onto a denser mesh of k-points."], "structure": {"cell": {"a": 4.513, "c": 55.361}, "sites": [["Cd", "3a", 0, 0, 0], ["Cd", "3a", 0, 0, 0.1949], ["Cd", "3a", 0, 0, 0.3898], ["Cd", "3a", 0, 0, 0.5974], ["Cd", "3a", 0, 0, 0.7923], ["Te", "3a", 0, 0, 0.1441], ["Te", "3a", 0, 0, 0.5466], ["Te", "3a", 0, 0, 0.7416], ["Te", "3a", 0, 0, 0.949], ["S", "3a", 0, 0, 0.3441]], "relaxed_in": "r²SCAN+rVV10", "starting_structure": "a calculated one from the Materials Project"}, "values": {"band_gap_eV": 1.37, "gap_type": "direct", "valence_top_at": "Γ", "conduction_bottom_at": "Γ", "least_direct_gap_eV": 1.37, "numerical_error_eV": 0.08, "quasiparticle_weight_at_valence_top": 0.77, "quasiparticle_weight_at_conduction_bottom": 0.78, "gap_between_the_same_states_in_r²SCAN_eV": 0.74, "gap_between_the_same_states_with_bare_exchange_eV": 5.9, "band_gap_with_spin_orbit_eV": 1.11, "least_direct_gap_with_spin_orbit_eV": 1.11}, "ground_state": {"method": "r²SCAN+rVV10", "program": "dft", "energy_above_hull_meV_per_atom": 31, "band_gap_eV": 0.7, "band_gap_with_spin_orbit_eV": 0.44, "magnetic_order": "none"}, "notes_on_the_results": {"notes": ["G₀W₀ starts from r²SCAN without rVV10, whose gap on this structure is 0.74 eV.", "On 49 k-points, with the screening and the empty bands cut off at 100 eV, G₀W₀'s gap is an unconverged 1.20 eV. Extrapolating the mesh, from 25 and 49 points, changes that by +0.07 eV. Extrapolating the basis, by runs with harder PAW files and cutoffs of up to 260 eV on a coarser mesh, and by a remainder that is fitted to higher cutoffs in small cells, changes it by +0.10 eV. The numerical error is about ±0.08 eV, mostly from the k-mesh."]}, "run_times": {"this_property": ["G₀W₀@r²SCAN quasiparticle energies with their ground state, 2 runs (10 atoms, 824 bands, 100 eV screening cutoff): 47 s (25 k-points) and 88 s (49 k-points) on 16 vCPUs (Intel Xeon).", "G₀W₀@r²SCAN quasiparticle energies with their ground state, 3 runs (10 atoms, 4 k-points): from 12 s (824 bands, 100 eV screening cutoff) to 48 s (1,652 bands, 165 eV screening cutoff) on 4 vCPUs (AMD EPYC), summing to 81 s.", "G₀W₀@r²SCAN quasiparticle energies with their ground state (10 atoms, 4 k-points, 3,184 bands, 260 eV screening cutoff): 68 s on 16 vCPUs (AMD EPYC).", "r²SCAN+rVV10 single point with band energies (10 atoms, 100 k-points, bands at 11 k-points): 28 s on 4 vCPUs (Intel Xeon 6975P-C).", "r²SCAN single point, 2 runs (10 atoms): 10 s (25 k-points) and 14 s (128 k-points) on 4 vCPUs (AMD EPYC).", "r²SCAN single point with band energies (10 atoms, 100 k-points, bands at 58 k-points): 12 s on 16 vCPUs (AMD EPYC).", "r²SCAN single point with band energies (10 atoms, 100 k-points, bands at 3 k-points): 16 s on 4 vCPUs (AMD EPYC).", "r²SCAN+SOC single point with band energies (10 atoms, 64 k-points, with a search for the band edges over many further k-points): 23 s on 16 vCPUs (Intel Xeon).", "Together these used 73 vCPU-minutes."]}}